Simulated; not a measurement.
{"series": "Ions by the loss of X from Fe(CO)2X, in the gas", "what_changes": "the ligand X", "about": "These values are gathered from the members' own records, and the series may have further members that aren't given here. A pair of members is compared in the methods that have both. The methods disagree on it if two put it in opposite orders, each by more than any stated margin, and it's otherwise too close to tell if one is within that margin. Signs are counted likewise. A percentage is null where the mean size is within the margin. Agreement between methods doesn't show that they're right.", "quantities": [{"quantity": "the threshold at 0 K of dissociative attachment, with the electron on what is lost, in eV", "methods_and_checks": ["A threshold is the least energy that an electron has to bring for the parts at rest, with no barrier or resonance calculated, and a negative one means that the step gives out energy. Single points in PySCF, in a triple-zeta basis with diffuse functions (quadruple zeta for CCSD(T)), on ωB97X-D3(BJ) structures, with a shared spin–orbit shift and, unless the value is vertical, zero-point energy. A member may never have been made. Each ion has the lowest form that any start reached. Other isomers weren't searched for, and may lie lower. Thresholds of attachment aren't checked against measurements."], "members": [{"member": "e⁻ + FeCp(CO)2 → Fe(CO)2 + Cp⁻ (X = Cp)", "note": "In the reference determinant of B2GP-PLYP-D3(BJ), FeCp(CO)2 is a mixture of spins (⟨S²⟩ is 1.00, against 0.75 for a pure doublet), which makes B2GP-PLYP-D3(BJ) less sure. In the reference determinant of B2GP-PLYP-D3(BJ), Fe(CO)2 is a mixture of spins (⟨S²⟩ is 2.42, against 2.00 for a pure triplet), which makes B2GP-PLYP-D3(BJ) less sure.", "ωB97M-V": 2.05, "PBE0-D3(BJ)": 2.1, "r²SCAN-D4": 2.77, "B2GP-PLYP-D3(BJ)": 2.16}, {"member": "e⁻ + FeH(CO)2 → Fe(CO)2 + H⁻ (X = H)", "note": "The methods disagree on the spin of FeH(CO)2: the doublet is lower in r²SCAN-D4 and B2GP-PLYP-D3(BJ), by up to 0.33 eV. The relaxed FeH(CO)2 is taken as the quartet in every method. The double hybrid lies 0.63 eV outside the other functionals' range for this value. Either side may be wrong, as where one determinant describes a species badly. Its own record has more doubts.", "ωB97M-V": 1.72, "PBE0-D3(BJ)": 1.81, "r²SCAN-D4": 1.85, "B2GP-PLYP-D3(BJ)": 1.09, "CCSD(T)": 1.5}, {"member": "e⁻ + FeF(CO)2 → Fe(CO)2 + F⁻ (X = F)", "note": "The methods disagree on the spin of FeF(CO)2: the doublet is lower in r²SCAN-D4 and B2GP-PLYP-D3(BJ), by up to 0.37 eV. The relaxed FeF(CO)2 is taken as the quartet in every method. The double hybrid lies 0.93 eV outside the other functionals' range for this value. Either side may be wrong, as where one determinant describes a species badly. Its own record has more doubts.", "ωB97M-V": 1.76, "PBE0-D3(BJ)": 1.79, "r²SCAN-D4": 1.97, "B2GP-PLYP-D3(BJ)": 0.83, "CCSD(T)": 1.55}, {"member": "e⁻ + FeCl(CO)2 → Fe(CO)2 + Cl⁻ (X = Cl)", "note": "The methods disagree on the spin of FeCl(CO)2: the doublet is lower in r²SCAN-D4 and B2GP-PLYP-D3(BJ), by up to 0.22 eV. The relaxed FeCl(CO)2 is taken as the quartet in every method. The double hybrid lies 0.76 eV outside the other functionals' range for this value. Either side may be wrong, as where one determinant describes a species badly. Its own record has more doubts.", "ωB97M-V": 0.7, "PBE0-D3(BJ)": 0.71, "r²SCAN-D4": 0.8, "B2GP-PLYP-D3(BJ)": -0.07, "CCSD(T)": 0.47}, {"member": "e⁻ + FeBr(CO)2 → Fe(CO)2 + Br⁻ (X = Br)", "note": "The methods disagree on the spin of FeBr(CO)2: the doublet is lower in r²SCAN-D4 and B2GP-PLYP-D3(BJ), by up to 0.14 eV. The relaxed FeBr(CO)2 is taken as the quartet in every method. The double hybrid lies 0.70 eV outside the other functionals' range for this value. Either side may be wrong, as where one determinant describes a species badly. Its own record has more doubts.", "ωB97M-V": 0.43, "PBE0-D3(BJ)": 0.43, "r²SCAN-D4": 0.51, "B2GP-PLYP-D3(BJ)": -0.28, "CCSD(T)": 0.18}, {"member": "e⁻ + FeI(CO)2 → Fe(CO)2 + I⁻ (X = I)", "note": "In the reference determinant of CCSD(T), Fe(CO)2 is a mixture of spins (⟨S²⟩ is 2.26, against 2.00 for a pure triplet), which makes CCSD(T) and B2GP-PLYP-D3(BJ) less sure.", "ωB97M-V": 0.11, "PBE0-D3(BJ)": 0.12, "r²SCAN-D4": 0.18, "B2GP-PLYP-D3(BJ)": -0.47, "CCSD(T)": -0.14}], "agreement": {"margin": 0.05, "all methods": {"on_each_member's_sign": {"agree": 3, "disagree": 3}, "on_each_pair's_order": {"agree": 14, "disagree": 1}}, "PBE0-D3(BJ) against ωB97M-V": {"on_each_member's_sign": {"agree": 6, "disagree": 0}, "on_each_pair's_order": {"agree": 14, "disagree": 0, "too_close_to_tell": 1}, "mean_difference": 0.0317, "mean_absolute_difference_as_percent_of_the_mean_size": 2.8, "mean_absolute_difference_in_changes_between_members_as_percent_of_their_mean_size": 4.0}, "r²SCAN-D4 against ωB97M-V": {"on_each_member's_sign": {"agree": 6, "disagree": 0}, "on_each_pair's_order": {"agree": 14, "disagree": 0, "too_close_to_tell": 1}, "mean_difference": 0.218, "mean_absolute_difference_as_percent_of_the_mean_size": 19.4, "mean_absolute_difference_in_changes_between_members_as_percent_of_their_mean_size": 24.9}, "B2GP-PLYP-D3(BJ) against ωB97M-V": {"on_each_member's_sign": {"agree": 3, "disagree": 3}, "on_each_pair's_order": {"agree": 14, "disagree": 0, "too_close_to_tell": 1}, "mean_difference": -0.585, "mean_absolute_difference_as_percent_of_the_mean_size": 55.1, "mean_absolute_difference_in_changes_between_members_as_percent_of_their_mean_size": 39.8}, "CCSD(T) against ωB97M-V": {"on_each_member's_sign": {"agree": 4, "disagree": 1}, "on_each_pair's_order": {"agree": 9, "disagree": 0, "too_close_to_tell": 1}, "mean_difference": -0.232, "mean_absolute_difference_as_percent_of_the_mean_size": 24.6, "mean_absolute_difference_in_changes_between_members_as_percent_of_their_mean_size": 2.4}}}, {"quantity": "the threshold at 0 K of dissociative ionisation, in eV", "methods_and_checks": ["A threshold is the least energy that an electron has to bring for the parts at rest, with no barrier or resonance calculated, and a negative one means that the step gives out energy. Single points in PySCF, in a triple-zeta basis with diffuse functions (quadruple zeta for CCSD(T)), on ωB97X-D3(BJ) structures, with a shared spin–orbit shift and, unless the value is vertical, zero-point energy. A member may never have been made. Each ion has the lowest form that any start reached. Other isomers weren't searched for, and may lie lower. The check that follows covers only the members that are marked as within it. On 16 measured thresholds of dissociative ionisation (of halomethanes, three hydrides and three carbonyls), ωB97M-V is off by a mean of 0.25 eV (2.1%), which passes the limit of 3% that was set beforehand, as do its trends."], "members": [{"member": "e⁻ + FeCp(CO)2 → Fe(CO)2⁺ + Cp + 2 e⁻ (X = Cp)", "note": "In the reference determinant of B2GP-PLYP-D3(BJ), FeCp(CO)2 is a mixture of spins (⟨S²⟩ is 1.00, against 0.75 for a pure doublet), which makes B2GP-PLYP-D3(BJ) less sure.", "ωB97M-V": 10.11, "PBE0-D3(BJ)": 10.24, "r²SCAN-D4": 11.1, "B2GP-PLYP-D3(BJ)": 10.82}, {"member": "e⁻ + FeH(CO)2 → Fe(CO)2⁺ + H + 2 e⁻ (X = H)", "note": "The methods disagree on the spin of FeH(CO)2: the doublet is lower in r²SCAN-D4 and B2GP-PLYP-D3(BJ), by up to 0.33 eV. The relaxed FeH(CO)2 is taken as the quartet in every method. In the reference determinant of B2GP-PLYP-D3(BJ), FeH(CO)2 is a mixture of spins (⟨S²⟩ is 4.09, against 3.75 for a pure quartet), which makes B2GP-PLYP-D3(BJ) less sure.", "ωB97M-V": 8.76, "PBE0-D3(BJ)": 8.8, "r²SCAN-D4": 9.17, "B2GP-PLYP-D3(BJ)": 8.43, "CCSD(T)": 8.87}, {"member": "e⁻ + FeF(CO)2 → Fe(CO)2⁺ + F + 2 e⁻ (X = F)", "note": "The methods disagree on the spin of FeF(CO)2: the doublet is lower in r²SCAN-D4 and B2GP-PLYP-D3(BJ), by up to 0.37 eV. The relaxed FeF(CO)2 is taken as the quartet in every method. In the reference determinant of CCSD(T), FeF(CO)2 is a mixture of spins (⟨S²⟩ is 4.07, against 3.75 for a pure quartet), which makes CCSD(T) and B2GP-PLYP-D3(BJ) less sure.", "ωB97M-V": 11.38, "PBE0-D3(BJ)": 11.42, "r²SCAN-D4": 11.9, "B2GP-PLYP-D3(BJ)": 11.01, "CCSD(T)": 11.54}, {"member": "e⁻ + FeCl(CO)2 → Fe(CO)2⁺ + Cl + 2 e⁻ (X = Cl)", "note": "The methods disagree on the spin of FeCl(CO)2: the doublet is lower in r²SCAN-D4 and B2GP-PLYP-D3(BJ), by up to 0.22 eV. The relaxed FeCl(CO)2 is taken as the quartet in every method. In the reference determinant of B2GP-PLYP-D3(BJ), FeCl(CO)2 is a mixture of spins (⟨S²⟩ is 4.12, against 3.75 for a pure quartet), which makes B2GP-PLYP-D3(BJ) less sure.", "ωB97M-V": 10.56, "PBE0-D3(BJ)": 10.64, "r²SCAN-D4": 11.01, "B2GP-PLYP-D3(BJ)": 10.27, "CCSD(T)": 10.64}, {"member": "e⁻ + FeBr(CO)2 → Fe(CO)2⁺ + Br + 2 e⁻ (X = Br)", "note": "The methods disagree on the spin of FeBr(CO)2: the doublet is lower in r²SCAN-D4 and B2GP-PLYP-D3(BJ), by up to 0.14 eV. The relaxed FeBr(CO)2 is taken as the quartet in every method. In the reference determinant of B2GP-PLYP-D3(BJ), FeBr(CO)2 is a mixture of spins (⟨S²⟩ is 4.08, against 3.75 for a pure quartet), which makes B2GP-PLYP-D3(BJ) less sure.", "ωB97M-V": 9.94, "PBE0-D3(BJ)": 10.1, "r²SCAN-D4": 10.48, "B2GP-PLYP-D3(BJ)": 9.79, "CCSD(T)": 10.09}, {"member": "e⁻ + FeI(CO)2 → Fe(CO)2⁺ + I + 2 e⁻ (X = I)", "ωB97M-V": 9.31, "PBE0-D3(BJ)": 9.5, "r²SCAN-D4": 9.82, "B2GP-PLYP-D3(BJ)": 9.27, "CCSD(T)": 9.45}], "agreement": {"margin": 0.05, "all methods": {"on_each_member's_sign": {"agree": 6, "disagree": 0}, "on_each_pair's_order": {"agree": 14, "disagree": 1}}, "PBE0-D3(BJ) against ωB97M-V": {"on_each_member's_sign": {"agree": 6, "disagree": 0}, "on_each_pair's_order": {"agree": 15, "disagree": 0}, "mean_difference": 0.107, "mean_absolute_difference_as_percent_of_the_mean_size": 1.1, "mean_absolute_difference_in_changes_between_members_as_percent_of_their_mean_size": 6.8}, "r²SCAN-D4 against ωB97M-V": {"on_each_member's_sign": {"agree": 6, "disagree": 0}, "on_each_pair's_order": {"agree": 14, "disagree": 1}, "mean_difference": 0.57, "mean_absolute_difference_as_percent_of_the_mean_size": 5.7, "mean_absolute_difference_in_changes_between_members_as_percent_of_their_mean_size": 18.7}, "B2GP-PLYP-D3(BJ) against ωB97M-V": {"on_each_member's_sign": {"agree": 6, "disagree": 0}, "on_each_pair's_order": {"agree": 14, "disagree": 1}, "mean_difference": -0.0783, "mean_absolute_difference_as_percent_of_the_mean_size": 3.1, "mean_absolute_difference_in_changes_between_members_as_percent_of_their_mean_size": 37.7}, "CCSD(T) against ωB97M-V": {"on_each_member's_sign": {"agree": 5, "disagree": 0}, "on_each_pair's_order": {"agree": 10, "disagree": 0}, "mean_difference": 0.128, "mean_absolute_difference_as_percent_of_the_mean_size": 1.3, "mean_absolute_difference_in_changes_between_members_as_percent_of_their_mean_size": 3.1}}}, {"quantity": "the threshold at 0 K of dissociative attachment, with the electron on what remains, in eV", "methods_and_checks": ["A threshold is the least energy that an electron has to bring for the parts at rest, with no barrier or resonance calculated, and a negative one means that the step gives out energy. Single points in PySCF, in a triple-zeta basis with diffuse functions (quadruple zeta for CCSD(T)), on ωB97X-D3(BJ) structures, with a shared spin–orbit shift and, unless the value is vertical, zero-point energy. A member may never have been made. Each ion has the lowest form that any start reached. Other isomers weren't searched for, and may lie lower. Thresholds of attachment aren't checked against measurements."], "members": [{"member": "e⁻ + FeCp(CO)2 → Fe(CO)2⁻ + Cp (X = Cp)", "note": "The methods disagree on the spin of Fe(CO)2⁻: the quartet is lower in r²SCAN-D4, by up to 0.31 eV. The relaxed Fe(CO)2⁻ is taken as the doublet in every method. The double hybrid lies 0.61 eV outside the other functionals' range for this value. Either side may be wrong, as where one determinant describes a species badly. Its own record has more doubts.", "ωB97M-V": 2.96, "PBE0-D3(BJ)": 2.8, "r²SCAN-D4": 3.24, "B2GP-PLYP-D3(BJ)": 3.84}, {"member": "e⁻ + FeH(CO)2 → Fe(CO)2⁻ + H (X = H)", "note": "The methods disagree on the spin of FeH(CO)2: the doublet is lower in r²SCAN-D4 and B2GP-PLYP-D3(BJ), by up to 0.33 eV. The relaxed FeH(CO)2 is taken as the quartet in every method. The methods disagree on the spin of Fe(CO)2⁻: the quartet is lower in r²SCAN-D4, by up to 0.31 eV. The relaxed Fe(CO)2⁻ is taken as the doublet in every method. Its own record has more doubts.", "ωB97M-V": 1.61, "PBE0-D3(BJ)": 1.36, "r²SCAN-D4": 1.3, "B2GP-PLYP-D3(BJ)": 1.45, "CCSD(T)": 1.38}, {"member": "e⁻ + FeF(CO)2 → Fe(CO)2⁻ + F (X = F)", "note": "The methods disagree on the spin of FeF(CO)2: the doublet is lower in r²SCAN-D4 and B2GP-PLYP-D3(BJ), by up to 0.37 eV. The relaxed FeF(CO)2 is taken as the quartet in every method. The methods disagree on the spin of Fe(CO)2⁻: the quartet is lower in r²SCAN-D4, by up to 0.31 eV. The relaxed Fe(CO)2⁻ is taken as the doublet in every method. Its own record has more doubts.", "ωB97M-V": 4.23, "PBE0-D3(BJ)": 3.98, "r²SCAN-D4": 4.03, "B2GP-PLYP-D3(BJ)": 4.03, "CCSD(T)": 4.06}, {"member": "e⁻ + FeCl(CO)2 → Fe(CO)2⁻ + Cl (X = Cl)", "note": "The methods disagree on the spin of FeCl(CO)2: the doublet is lower in r²SCAN-D4 and B2GP-PLYP-D3(BJ), by up to 0.22 eV. The relaxed FeCl(CO)2 is taken as the quartet in every method. The methods disagree on the spin of Fe(CO)2⁻: the quartet is lower in r²SCAN-D4, by up to 0.31 eV. The relaxed Fe(CO)2⁻ is taken as the doublet in every method. Its own record has more doubts.", "ωB97M-V": 3.41, "PBE0-D3(BJ)": 3.2, "r²SCAN-D4": 3.15, "B2GP-PLYP-D3(BJ)": 3.29, "CCSD(T)": 3.15}, {"member": "e⁻ + FeBr(CO)2 → Fe(CO)2⁻ + Br (X = Br)", "note": "The methods disagree on the spin of FeBr(CO)2: the doublet is lower in r²SCAN-D4 and B2GP-PLYP-D3(BJ), by up to 0.14 eV. The relaxed FeBr(CO)2 is taken as the quartet in every method. The methods disagree on the spin of Fe(CO)2⁻: the quartet is lower in r²SCAN-D4, by up to 0.31 eV. The relaxed Fe(CO)2⁻ is taken as the doublet in every method. Its own record has more doubts.", "ωB97M-V": 2.79, "PBE0-D3(BJ)": 2.67, "r²SCAN-D4": 2.61, "B2GP-PLYP-D3(BJ)": 2.81, "CCSD(T)": 2.6}, {"member": "e⁻ + FeI(CO)2 → Fe(CO)2⁻ + I (X = I)", "note": "The methods disagree on the spin of Fe(CO)2⁻: the quartet is lower in r²SCAN-D4, by up to 0.31 eV. The relaxed Fe(CO)2⁻ is taken as the doublet in every method. In ωB97M-V, Fe(CO)2⁻ is a mixture of spins (⟨S²⟩ is 2.08, against 0.75 for a pure doublet), and no energy is corrected for that.", "ωB97M-V": 2.16, "PBE0-D3(BJ)": 2.06, "r²SCAN-D4": 1.96, "B2GP-PLYP-D3(BJ)": 2.29, "CCSD(T)": 1.96}], "agreement": {"margin": 0.05, "all methods": {"on_each_member's_sign": {"agree": 6, "disagree": 0}, "on_each_pair's_order": {"agree": 14, "disagree": 1}}, "PBE0-D3(BJ) against ωB97M-V": {"on_each_member's_sign": {"agree": 6, "disagree": 0}, "on_each_pair's_order": {"agree": 15, "disagree": 0}, "mean_difference": -0.182, "mean_absolute_difference_as_percent_of_the_mean_size": 6.4, "mean_absolute_difference_in_changes_between_members_as_percent_of_their_mean_size": 7.0}, "r²SCAN-D4 against ωB97M-V": {"on_each_member's_sign": {"agree": 6, "disagree": 0}, "on_each_pair's_order": {"agree": 14, "disagree": 1}, "mean_difference": -0.145, "mean_absolute_difference_as_percent_of_the_mean_size": 8.3, "mean_absolute_difference_in_changes_between_members_as_percent_of_their_mean_size": 18.7}, "B2GP-PLYP-D3(BJ) against ωB97M-V": {"on_each_member's_sign": {"agree": 6, "disagree": 0}, "on_each_pair's_order": {"agree": 14, "disagree": 1}, "mean_difference": 0.0917, "mean_absolute_difference_as_percent_of_the_mean_size": 8.8, "mean_absolute_difference_in_changes_between_members_as_percent_of_their_mean_size": 37.7}, "CCSD(T) against ωB97M-V": {"on_each_member's_sign": {"agree": 5, "disagree": 0}, "on_each_pair's_order": {"agree": 10, "disagree": 0}, "mean_difference": -0.21, "mean_absolute_difference_as_percent_of_the_mean_size": 7.4, "mean_absolute_difference_in_changes_between_members_as_percent_of_their_mean_size": 3.4}}}]}